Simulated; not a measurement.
{"formula": "MgTiNi2Sb2", "space_group": "I-42d", "property": "Seebeck coefficient against doping and temperature", "of": {"carriers": "electrons"}, "method": {"name": "Boltzmann equation at a constant relaxation time, on r²SCAN's bands with spin–orbit coupling", "program": "The DFT code and BoltzTraP2 26.3.1", "known_error": "In our tests on 18 doped crystals with gaps under 1 eV in r²SCAN, it missed 76 measured coefficients by 24 μV/K in the median, and nine in ten by under 100."}, "notes": ["BoltzTraP2 interpolated the bands from 173 k-points that symmetry leaves distinct, and misses further points near the edges by about 2 meV.", "In an intermetallic compound of a transition metal, HSE06 can make the gap far too wide.", "The undoped values hang on the gap, and the coefficient above all on the assumption that electrons and holes have the same relaxation time. At 300 K they hold only for a perfect crystal, since a real one's defects can outnumber so few carriers.", "Each mass is that of one parabolic band with as many electrons and the same conductivity or Seebeck coefficient. Those are of the electrons alone, and count the undoped crystal's own among them.", "The values without an axis are for grains of all orientations side by side.", "While one sign of carrier conducts, the coefficient depends on how the relaxation time changes with energy, and not on its length. The second set of values has scattering in proportion to the density of states, which in doped crystals missed measurements by more, nearly always falling short, and sometimes had the wrong sign.", "Doping only moves the Fermi level in the static crystal's bands, which is crude at 10²¹ per cm³. Phonon drag and polarons are left out, and whether the crystal can be so doped or so heated isn't calculated."], "caution": "Some of these results are doubtful; see the notes after them.", "values": {"net_doping_per_cm3": [1e+18, 1e+19, 1e+20, 1e+21], "seebeck_coefficient_microvolt_per_K": {"300 K": [-589, -392, -203, -70], "600 K": [-49, -419, -295, -127], "900 K": [73, -14, -300, -169]}, "seebeck_coefficient_with_scattering_by_density_of_states_microvolt_per_K": {"300 K": [-532, -335, -148, -35], "600 K": [126, -305, -231, -70], "900 K": [134, 76, -211, -103]}, "seebeck_coefficient_by_axis_microvolt_per_K": {"a": {"300 K": [-585, -387, -198, -62], "600 K": [-140, -428, -285, -117], "900 K": [13, -73, -301, -161]}, "c": {"300 K": [-681, -484, -290, -115], "600 K": [277, -356, -374, -176], "900 K": [239, 168, -293, -206]}}, "conductivity_over_relaxation_time_1e18_per_ohm_m_s": {"300 K": [0.026, 0.26, 2.5, 21], "600 K": [0.11, 0.25, 2.2, 20], "900 K": [0.95, 0.94, 2.1, 17]}, "conductivity_over_relaxation_time_by_axis_1e18_per_ohm_m_s": {"a": {"300 K": [0.037, 0.36, 3.5, 27], "600 K": [0.13, 0.33, 2.9, 24], "900 K": [1.0, 1.1, 2.6, 21]}, "c": {"300 K": [0.0037, 0.037, 0.44, 9.1], "600 K": [0.074, 0.087, 0.73, 9.9], "900 K": [0.76, 0.69, 1.0, 9.7]}}, "undoped_seebeck_coefficient_microvolt_per_K": {"300 K": 60, "600 K": 67, "900 K": 83}, "undoped_seebeck_coefficient_with_scattering_by_density_of_states_microvolt_per_K": {"300 K": 461, "600 K": 204, "900 K": 140}, "undoped_seebeck_coefficient_by_axis_microvolt_per_K": {"a": {"300 K": -115, "600 K": -28, "900 K": 22}, "c": {"300 K": 717, "600 K": 357, "900 K": 246}}, "undoped_conductivity_over_relaxation_time_1e18_per_ohm_m_s": {"300 K": 0.0005, "600 K": 0.11, "900 K": 0.96}, "undoped_conductivity_over_relaxation_time_by_axis_1e18_per_ohm_m_s": {"a": {"300 K": 0.00059, "600 K": 0.13, "900 K": 1.0}, "c": {"300 K": 0.00032, "600 K": 0.084, "900 K": 0.77}}, "undoped_carriers_of_each_sign_per_cm3": {"300 K": 8700000000000000.0, "600 K": 2.2e+18, "900 K": 2e+19}, "fermi_level_above_the_conduction_band_bottom_eV": {"300 K": [-0.11, -0.05, 0.02, 0.15], "600 K": [-0.23, -0.16, -0.04, 0.13], "900 K": [-0.25, -0.23, -0.12, 0.09]}, "conductivity_mass_in_electron_masses": {"300 K": [1.1, 1.1, 1.1, 1.3], "600 K": [1.3, 1.3, 1.3, 1.4], "900 K": [1.4, 1.4, 1.5, 1.6]}, "seebeck_mass_in_electron_masses": {"300 K": [2.1, 2.1, 2.1, 2.4], "600 K": [2.3, 2.3, 2.3, 2.4], "900 K": [2.4, 2.4, 2.4, 2.4]}, "highest_power_factor_over_relaxation_time_1e10_W_per_m_K2_s": {"300 K": 12, "600 K": 32, "900 K": 50}, "doping_at_that_power_factor_per_cm3": {"300 K": 3e+20, "600 K": 8e+20, "900 K": 1e+21}, "seebeck_coefficient_at_that_power_factor_microvolt_per_K": {"300 K": -134, "600 K": -139, "900 K": -169}, "gap_of_these_bands_eV": 0.44}, "structure": {"cell": {"a": 5.952, "c": 11.931}, "sites": [["Mg", "4a", 0, 0, 0], ["Ti", "4b", 0, 0, 0.5], ["Ni", "8d", 0.2689, 0.25, 0.125], ["Sb", "8c", 0, 0, 0.2468]], "relaxed_in": "r²SCAN", "starting_structure": "a calculated one from the Open Quantum Materials Database"}, "ground_state": {"method": "r²SCAN", "program": "dft", "energy_above_hull_meV_per_atom": 0, "magnetic_order": "none"}, "notes_on_the_results": {"notes": ["The undoped crystal's own electrons and holes change the coefficient by 10 μV/K or more up to 10¹⁹ per cm³ at 600 K and up to 10²⁰ at 900 K, and the second set's often at heavier doping and lower temperature too. Those values, of which some even have their sign reversed, hang on the gap, and on giving electrons and holes the same relaxation time. HSE06 gives these bands a gap of 0.54 eV.", "The bands have a gap of 0.44 eV, against a gap of 0.44 eV without spin–orbit coupling.", "Within 0.3 eV of their bottom, the conduction bands have minima at Γ (one valley) and at the zone-boundary point k = (0, 0, 1) (one valley, shared by 2 bands, 0.26 eV higher). Here k is in the reciprocal axes of the conventional cell. Valleys with a barrier of under 15 meV between them count as one.", "The highest power factor is sought among the dopings of 10¹⁷ to 10²¹ per cm³ that give the coefficient the carriers' own sign, and leave the Fermi level within 0.5 eV of the gap. At 900 K it is still rising at one of those limits.", "The remaining notes are on the crystal's structure and ground state.", "Without spin–orbit coupling, a narrow gap in r²SCAN of a compound of Sb, Te, Hg or Tl can be too wide as well as too narrow."]}, "run_times": {"this_property": ["r²SCAN+SOC single point with band energies, 3 runs (12 atoms, 5×5×5 k-mesh): from 29 s (bands at 27 k-points) to 69 s (bands at 106 k-points) on 16 vCPUs, summing to 2.3 min.", "BoltzTraP2, band interpolation and Boltzmann transport (12 atoms, 28 bands, 173 irreducible k-points): 8 s on 4 vCPUs (Intel Xeon).", "BoltzTraP2, band interpolation and search for valleys (12 atoms, 28 bands, 173 irreducible k-points): 3 s on 4 vCPUs (Intel Xeon).", "Together these used 38 vCPU-minutes."]}}